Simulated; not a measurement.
{"formula": "Er5Au2Sb", "space_group": "I4/mcm", "property": "orbital make-up of the electronic states", "method": {"name": "r²SCAN, with Löwdin's projections of the states", "program": "our DFT code", "known_error": "In our tests on 61 crystals, our DFT code and VASP agreed within 0.05 eV on a centre and 1 point on a share nine times in ten, but another choice of orbitals often changes a share by 10 to 60% of itself, and typically moves a centre by 0.1 eV, or by 0.3 for an early metal's d and 0.7 for a metal's p."}, "notes": ["Our DFT code projects the states on free atoms' orbitals, made orthogonal by Löwdin's method, and our own script averages over energy, so counts and shares are approximate.", "A shell's centre is the mean energy of the middle 80% of its filled states, over all its element's atoms, and its marks are the means around their 10% and 90% points. Its count includes its share of the bonds, so a formally empty shell has one too.", "Energies are from the Fermi level, and states are counted down to −12 eV, or −17 for Er 5d, Sb 5s and Sb 5p. A shell may have gaps between its marks, so its centre is a mean and needn't be a level. Weight in a distant band can pull a mark far out, and the centre too.", "Densities of states are of both spins, and are converged to about 5%, except beside narrow peaks and in dips. Those at the Fermi level are averaged over about 0.1 eV, so beside a steep edge they take in its tail.", "The rest of the states lies in shells that aren't named, such as most elements' outer s, or in no orbital, as between the atoms. Most metals' empty p shells aren't projected on, so their neighbours' counts and shares take in part of that weight.", "The d shell of Er is wide enough to take in part of the neighbours' states, so its weight in the filled states and at the Fermi level can be too high.", "These states are calculated without spin–orbit coupling, which would split Au 5d and Sb 5p.", "The remaining notes are on the crystal's structure and ground state.", "Er is calculated as trivalent, with its 4f electrons held in the core, so their moment and levels are left out. Its PAW file is pslibrary's, regenerated with an added f projector that was set by agreement with VASP.", "The ground state's values with spin–orbit coupling are our DFT code's without it, plus the changes that VASP finds in r²SCAN, since our DFT code can't add it with our PAW files that hold 4f electrons in the core."], "structure": {"cell": {"a": 7.963, "c": 12.822}, "sites": [["Er", "4c", 0, 0, 0], ["Er", "16l", 0.1553, 0.6553, 0.1419], ["Au", "8h", 0.3624, 0.8624, 0], ["Sb", "4a", 0, 0, 0.25]], "relaxed_in": "r²SCAN", "starting_structure": "a calculated one from the Materials Project"}, "values": {"filled_shells": {"Er 5d": {"electrons_per_atom": 2.1, "centre_eV": -2.01, "lower_mark_eV": -5.6, "upper_mark_eV": -0.2}, "Au 5d": {"electrons_per_atom": 9.5, "centre_eV": -5.3, "lower_mark_eV": -5.8, "upper_mark_eV": -4.7}, "Sb 5s": {"electrons_per_atom": 1.5, "centre_eV": -9.89, "lower_mark_eV": -10.1, "upper_mark_eV": -8.0}, "Sb 5p": {"electrons_per_atom": 3.8, "centre_eV": -3.1, "lower_mark_eV": -4.5, "upper_mark_eV": -1.3}}, "states_at_the_fermi_level_per_eV_per_atom": 0.75, "mean_states_per_eV_per_atom_in_ranges_from_the_fermi_level": {"−1.5 to 0 eV": 0.7, "−0.3 to 0 eV": 0.84, "0 to 0.3 eV": 0.53, "0 to 1.5 eV": 0.88}, "shares_at_the_fermi_level_percent": {"Er 5d": 74, "Sb 5p": 3, "Au 5d": 2, "the rest": 21}, "states_at_the_fermi_level_per_eV_per_atom_of_its_element": {"Er 5d": 0.88, "Au 5d": 0.072, "Sb 5s": 0.015, "Sb 5p": 0.15}}, "ground_state": {"method": "r²SCAN", "program": "our DFT code", "energy_above_hull_meV_per_atom": 10, "magnetic_order_without_4f_moments": "none"}, "notes_on_the_results": {"notes": ["Within 1.5 eV of the Fermi level the density of states, per eV and atom and averaged over about 0.1 eV, is highest (1.42) at +1.05 eV. Within 1.5 eV of the Fermi level it is lowest (0.35) at +0.35 eV."]}, "run_times": {"this_property": ["Our DFT code, r²SCAN single point with density of states (16 atoms, 6×6×6 k-mesh, 10×10×10 k-mesh for the density of states): 49 s on 16 vCPUs (AMD EPYC)."]}}